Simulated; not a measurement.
{"material": "amorphous Al₇₀Zr₁₂Ba₁₁Si₇ oxide", "nominal_atomic_percent": {"Al": 27.56, "Ba": 4.33, "O": 60.63, "Si": 2.76, "Zr": 4.72}, "how_its_cells_were_made": "The learned potential PET-MAD-S 1.6 cooled 6 melts of about 102 atoms (starting temperature 3000 to 3900 K) at 65 to 86 K/ps, with its pressure corrected to DFT's, to 45% of their starting temperature, and then to 300 K in a few ps. VASP, in r²SCAN+rVV10 without spin, then relaxed each glass's atoms and volume at 0 K. Springs kept the hot anions from pairing. So fast a quench leaves more disorder than a real glass has, and the composition may really crystallise or unmix.", "cells": 6, "density": {"method": "The volume that VASP's r²SCAN+rVV10 gave after the learned potential's quench.", "known_error": "It was 4% from the measured density (root mean square) in 45 oxide glasses and dense films.", "g_per_cm3": 3.67}, "thermal_conductivity": {"method": "Calculated by the harmonic theory of Allen and Feldman, in r²SCAN+rVV10 without spin, by our plane-wave PAW DFT code. That relaxed each cell's atoms again at its volume, to 0.003 eV/Å, and found its force constants by perturbation theory, at 500 eV and Γ. They were interpolated to 4×4×4 wavevectors, with the long-ranged forces of the Born charges. A mode's diffusivity sums its couplings to the others by the heat flux, and we gave that sum's delta function a Gaussian's standard deviation of 1.3 to 1.4 meV, which is four spacings of the lower half of the modes. The modes have Bose–Einstein statistics, and the structure is frozen at every temperature. Anharmonicity, the long free paths of sound waves, any electrons' heat and a film's interfaces are left out.", "known_error": "It usually reads low, and it failed its check on films. For about 55 bulk oxide glasses at room temperature, it gave a median 0.8 of the measured value, and 0.65 to 1.1 for eight in ten. About a quarter of those were measured as diffusivities, which we multiplied by our own heat capacities. For 19 oxide and nitride films the median was 0.8 too, but that range was 0.5 to 1.6, and it predicted the changes between one laboratory's films no better than assuming none. In–Zn and In–Ga–Zn oxides read 0.45 to 0.75, and no oxide of Hf or Zr could be checked. Other temperatures are nearly unchecked, and the cold values can be much lower still, as Si₃N₄'s was at 100 K.", "numerical_tests": "In tests on three to fourteen oxide cells each, other k-points, a higher cutoff or HSE06 moved the value at 300 K by under 2%. Twice the atoms moved Al₂O₃'s by 2%, and SiO₂'s by −1 ± 8%. VASP's force constants, with our own sum, agreed within 3% in two cells.", "at_300_k_w_per_m_k": 0.969, "its_standard_error_over_the_cells": 0.03, "by_cell_at_300_k_w_per_m_k": {"1": 0.931, "2": 0.883, "3": 1.02, "4": 0.917, "5": 1.01, "6": 1.05}, "thermal_diffusivity_at_300_k_mm2_per_s": 0.441, "by_temperature_w_per_m_k": {"100 K": 0.418, "150 K": 0.623, "200 K": 0.776, "250 K": 0.888, "300 K": 0.969, "400 K": 1.08, "500 K": 1.14, "600 K": 1.17}}, "minimum_thermal_conductivity": {"method": "Cahill and Pohl's formula, for comparison, with the speeds of sound from Voigt's averages of VASP's r²SCAN+rVV10 elastic constants. For those a learned potential proposed how the ions follow a strain.", "known_error": "For about 75 oxides and nitrides, the value at 300 K was a median 1.0 times the measured one, and 0.7 to 1.6 for eight in ten. Such cells' Young's moduli average about a fifth under the measured ones, so the speeds are probably a tenth low.", "longitudinal_and_transverse_speeds_km_per_s": [6.39, 3.46], "at_300_k_w_per_m_k": 1.1, "at_high_temperature_w_per_m_k": 1.4}, "thermodynamics": {"method": "Our harmonic sums over the same r²SCAN+rVV10 modes of our DFT code, at constant volume.", "known_error": "They weren't checked against measurements. They leave out anharmonicity, expansion, the glass transition and the configurational entropy.", "heat_capacity_j_per_g_k": {"100 K": 0.21, "150 K": 0.336, "200 K": 0.442, "250 K": 0.529, "300 K": 0.597, "400 K": 0.692, "500 K": 0.749, "600 K": 0.786}, "vibrational_entropy_at_300_k_j_per_k_and_mole_of_atoms": 15.9, "zero_point_energy_mev_per_atom": 84.8}, "vibrations": {"method": "Our sums over the same harmonic r²SCAN+rVV10 modes and Allen–Feldman diffusivities of our DFT code, with the cells pooled. A participation ratio is 1 where all atoms share a mode's energy equally.", "known_error": "They weren't checked against measurements. In four cells of various glasses, VASP's wavenumbers agreed within about 5 cm⁻¹ (root mean square). So small a cell describes the lowest band poorly, and overstates a localised mode's participation ratio.", "columns": ["per cent of the modes", "their mean diffusivity in mm²/s", "per cent of the conductivity at 300 K", "their mean participation ratio at Γ", "per cent of the infrared intensity at Γ, by the Born charges of every cell"], "by_wavenumber_per_cm": {"0 to 100": [6.2, 0.609, 12.6, 0.11, 1.0], "100 to 200": [13.0, 0.554, 23.2, 0.39, 3.1], "200 to 300": [14.9, 0.515, 22.9, 0.47, 5.4], "300 to 400": [13.8, 0.457, 16.9, 0.47, 9.5], "400 to 500": [11.2, 0.37, 9.7, 0.43, 11.0], "500 to 600": [10.1, 0.306, 6.1, 0.36, 14.1], "600 to 700": [9.6, 0.266, 4.1, 0.32, 16.7], "700 to 800": [8.1, 0.235, 2.4, 0.23, 16.7], "800 to 900": [7.0, 0.215, 1.5, 0.18, 12.1], "900 to 1000": [4.2, 0.165, 0.5, 0.1, 6.6], "1000 to 1100": [1.5, 0.101, 0.1, 0.05, 3.4], "1100 to 1200": [0.2, 0.064, 0.0, 0.02, 0.5]}}, "dielectric_response": {"method": "Perturbation theory in r²SCAN+rVV10 by our DFT code, on a shifted 2×2×2 mesh, with the ions' part from the harmonic modes at Γ. One soft mode can dominate that part in a cell, so these are medians over every cell.", "known_error": "These weren't themselves checked against measurements. In 356 oxide cells both constants were a median 2% above those of a method in VASP, whose static constant erred by about 25% against measured oxides. That one was 1.6 to 1.8 times too high for five of nine films with much La or Zr, and only 0.4 to 0.6 of the four highest measured constants, those of Nb₂O₅, SrTa₂O₆, LaLuO₃ and a bismuth borate.", "electronic_dielectric_constant": 3.0, "static_dielectric_constant": 10.2, "mean_born_charges_e": {"Al": 2.73, "Ba": 2.7, "O": -1.93, "Si": 3.14, "Zr": 4.45}}, "run_times": ["r²SCAN+rVV10 relaxation, perturbation theory with a field and Allen–Feldman sums in our DFT code, 6 runs (101 to 102 atoms): 351 to 459 s each on 16 vCPUs (AMD EPYC, Intel Xeon)."]}